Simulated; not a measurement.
{"material": "amorphous Zn₄₉Ga₂₃Sn₂₁In₇ oxide", "family": "amorphous oxide semiconductors", "design": {"base": "Zn", "second": "Sn", "second_percent": 21, "third": "Ga", "third_percent": 23, "fourth": "In", "fourth_percent": 7}, "nominal_atomic_percent": {"Ga": 9.75, "In": 2.97, "O": 57.63, "Sn": 8.9, "Zn": 20.76}, "method": "One cell of this glass, which learned potentials quenched from the melt and DFT then relaxed. One cell's values scatter about the glass's. Springs kept the hot anions from pairing. So fast a quench leaves more disorder than a real glass has, and the composition may really crystallise or unmix. VASP then calculated the cells in r²SCAN+rVV10 at one k-point, without spin. A cell counts as relaxed if no force is over 0.15 eV/Å. A learned potential proposes how the ions follow a strain or a field, and directions in which it slides are pinned. That can leave one cell's modulus a fifth too high. The moduli are Voigt's averages, an upper bound. Neighbours are counted within 1.32 times the cation's usual distance to its three nearest anions, and their means are over the cations. The mean bond length averages each kind of bond's median. The formation energy is from the elements' crystals and molecules, whose runs had their own cutoff and k-meshes, with no correction. The electrons' responses are plain r²SCAN's. ε∞ is from our DFT code, by perturbation theory on a 3×3×3 mesh, with the cells as VASP had relaxed them. The ions' part of κ is VASP's, with Born charges from a finite field at one k-point. The spectrum is VASP's, of independent electrons on a 3×3×3 mesh, with the empty bands raised by HSE06's shift. Tauc's line is fitted where α is 30,000 to 200,000 per cm, and no gap is given where it ends well below the cells' lowest transitions. The index is at 633 nm, from our DFT code's ε∞, with that spectrum's dispersion.", "check_against_measurements": {"summary": "Against measurements on dense films and bulk glasses of oxides and oxynitrides, this method's mean error, and its root-mean-square error in a change, were: density 1% low and 5% (45 cases); Young's modulus 18% low and 21% (29 cases); index 1% high and 3% (34 cases); dielectric constant κ 3% low and 37% (76 cases); Tauc gap 13% low and 23% (31 cases, and 1 with no value). Over amorphous materials of all sorts, they were 1% high and 2% for 50 bond lengths, and 1% high and 13% for 53 coordination numbers. No formation energy or thermal conductivity was compared. Those cases had ε∞ from VASP's finite field at one k-point, so the index and κ with our DFT code's ε∞ haven't been compared with measurements.", "properties": {"density": {"bar": "met", "least_change_taken_as_resolved": "12%"}, "Young's modulus": {"bar": "missed, with an error in a change of 21% (23% among films), against a bar of 11% and 64% for predicting no change", "least_change_taken_as_resolved": "26%"}, "refractive index": {"bar": "missed, with an error in a change of 4.1% among films, against a bar of 3.5% and 19% for predicting no change", "least_change_taken_as_resolved": "7%"}, "dielectric constant κ": {"bar": "missed, with an error in a change of 37% (45% among films), against a bar of 15% and 90% for predicting no change", "least_change_taken_as_resolved": "57%"}, "mean bond length": {"bar": "missed, with an error in a change of 2.7% among films, against a bar of 2% and 22% for predicting no change", "least_change_taken_as_resolved": "4%"}, "mean coordination number": {"bar": "missed, with an error in a change of 13% (15% among films), against a bar of 10% and 69% for predicting no change", "least_change_taken_as_resolved": "17%"}}}, "atoms_in_the_cell": {"Ga": 10, "In": 2, "O": 57, "Sn": 9, "Zn": 21}, "density_g_per_cm3": 5.723, "youngs_modulus_gpa": 91.297, "mean_coordination": 4.595, "mean_bond_length_angstrom": 1.985, "formation_energy_ev_per_atom": -1.728, "static_dielectric_constant": 13.044, "refractive_index": 2.048, "bulk_modulus_gpa": 96.047, "shear_modulus_gpa": 34.026, "electronic_dielectric_constant": 4.001, "hse06_gap_between_levels_at_gamma_ev": 2.667, "failures": [], "structure_from_the_learned_potential": {"cubic_cell_side_angstrom": 10.78, "positions_angstrom": {"Ga": [[7.305, 5.997, 8.987], [1.452, 9.741, 0.406], [4.826, 7.568, 0.041], [3.54, 1.139, 1.183], [5.087, 4.167, 4.642], [7.258, 2.17, 4.865], [9.464, 7.889, 6.077], [9.934, 0.63, 2.5], [8.487, 3.112, 1.921], [10.755, 2.553, 8.402]], "In": [[2.136, 4.011, 6.138], [7.564, 9.193, 2.312]], "O": [[4.132, 0.865, 10.267], [0.185, 10.582, 6.861], [0.978, 8.015, 10.666], [10.469, 7.423, 7.581], [1.62, 5.722, 8.922], [1.412, 2.365, 9.547], [3.52, 10.681, 4.485], [6.088, 9.006, 3.688], [6.742, 1.849, 10.005], [3.834, 8.059, 9.347], [4.095, 4.048, 0.016], [3.22, 3.58, 7.985], [7.353, 4.016, 0.787], [9.572, 9.381, 9.294], [9.402, 1.345, 8.8], [6.223, 0.675, 5.085], [8.702, 2.113, 3.519], [3.261, 2.678, 4.962], [3.505, 8.058, 3.864], [9.755, 4.021, 8.781], [2.646, 2.473, 1.913], [2.344, 6.04, 6.054], [6.665, 3.589, 3.783], [6.379, 6.593, 10.513], [7.834, 10.535, 0.792], [0.838, 6.772, 2.803], [3.831, 0.403, 7.404], [1.619, 10.365, 9.448], [8.358, 9.422, 6.484], [6.295, 9.771, 9.14], [3.805, 6.75, 1.315], [6.022, 5.727, 5.205], [9.034, 4.511, 5.392], [8.909, 6.285, 10.061], [4.744, 5.994, 7.775], [9.124, 4.875, 2.455], [2.747, 10.221, 1.632], [5.184, 8.803, 6.458], [9.663, 1.953, 1.164], [5.427, 9.046, 1.044], [6.693, 6.301, 2.666], [8.859, 7.691, 1.589], [5.536, 3.007, 6.108], [3.883, 4.958, 3.542], [5.172, 0.668, 1.976], [0.265, 8.353, 4.999], [8.616, 1.893, 6.104], [10.664, 10.328, 1.106], [8.631, 7.239, 4.583], [1.572, 4.827, 0.871], [9.235, 9.93, 3.425], [0.33, 1.112, 3.998], [6.739, 4.272, 8.739], [7.569, 7.137, 7.618], [0.833, 3.811, 4.11], [2.323, 8.577, 7.194], [0.554, 2.758, 6.643]], "Sn": [[10.064, 2.848, 5.029], [7.853, 5.963, 1.066], [0.593, 9.187, 8.204], [4.369, 9.686, 2.829], [6.039, 0.141, 10.769], [2.97, 6.815, 7.9], [7.78, 5.446, 4.206], [2.355, 4.089, 9.86], [4.424, 1.249, 5.745]], "Zn": [[3.428, 9.057, 5.62], [1.884, 6.81, 1.092], [5.826, 3.438, 10.475], [8.123, 2.893, 9.073], [1.939, 2.144, 3.607], [0.362, 4.885, 2.521], [9.803, 8.098, 10.736], [4.618, 9.529, 8.225], [3.366, 4.344, 1.827], [9.103, 0.348, 7.124], [5.898, 7.023, 6.578], [0.242, 10.244, 4.963], [2.78, 1.098, 8.85], [10.357, 5.808, 8.695], [5.094, 4.081, 7.709], [4.771, 6.667, 3.105], [6.714, 9.575, 5.438], [9.423, 0.401, 10.526], [10.07, 7.961, 3.239], [7.839, 8.933, 8.424], [1.799, 7.071, 4.471]]}}, "structure_relaxed_by_dft": {"cubic_cell_side_angstrom": 10.749, "positions_angstrom": {"Ga": [[7.302, 5.979, 8.936], [1.454, 9.718, 0.397], [4.811, 7.539, 0.045], [3.528, 1.177, 1.178], [5.027, 4.12, 4.602], [7.23, 2.177, 4.878], [9.389, 7.808, 6.095], [9.909, 0.631, 2.5], [8.446, 3.091, 1.908], [10.735, 2.514, 8.378]], "In": [[2.129, 4.02, 6.106], [7.551, 9.144, 2.35]], "O": [[4.132, 0.868, 10.232], [0.19, 10.567, 6.838], [0.981, 7.992, 10.587], [10.446, 7.389, 7.582], [1.637, 5.693, 8.861], [1.414, 2.334, 9.545], [3.5, 10.696, 4.464], [6.046, 8.951, 3.688], [6.739, 1.827, 9.987], [3.805, 8.04, 9.332], [4.09, 4.058, 10.742], [3.222, 3.534, 7.943], [7.325, 4.005, 0.764], [9.533, 9.362, 9.263], [9.366, 1.33, 8.787], [6.215, 0.649, 5.054], [8.675, 2.091, 3.512], [3.32, 2.718, 4.937], [3.464, 8.07, 3.846], [9.759, 4.003, 8.778], [2.654, 2.522, 1.916], [2.386, 6.039, 6.025], [6.627, 3.57, 3.738], [6.376, 6.594, 10.461], [7.812, 10.489, 0.828], [0.836, 6.742, 2.772], [3.825, 0.398, 7.377], [1.611, 10.352, 9.413], [8.33, 9.395, 6.473], [6.271, 9.726, 9.135], [3.788, 6.705, 1.318], [5.968, 5.694, 5.17], [8.997, 4.499, 5.36], [8.896, 6.276, 10.034], [4.762, 5.972, 7.782], [9.092, 4.858, 2.441], [2.727, 10.226, 1.636], [5.141, 8.767, 6.44], [9.648, 1.946, 1.147], [5.386, 9.026, 1.051], [6.662, 6.295, 2.634], [8.84, 7.664, 1.602], [5.588, 2.976, 6.092], [3.832, 4.985, 3.538], [5.163, 0.688, 1.983], [0.24, 8.279, 5.006], [8.601, 1.905, 6.11], [10.62, 10.256, 1.123], [8.55, 7.22, 4.566], [1.543, 4.818, 0.827], [9.22, 9.9, 3.463], [0.342, 1.114, 3.995], [6.744, 4.248, 8.702], [7.588, 7.107, 7.543], [0.845, 3.815, 4.109], [2.308, 8.565, 7.176], [0.568, 2.755, 6.624]], "Sn": [[10.044, 2.837, 5.011], [7.836, 5.945, 1.05], [0.588, 9.164, 8.177], [4.346, 9.68, 2.829], [6.024, 0.133, 0.013], [2.985, 6.808, 7.868], [7.73, 5.422, 4.177], [2.348, 4.066, 9.814], [4.434, 1.248, 5.735]], "Zn": [[3.373, 9.063, 5.601], [1.869, 6.798, 1.062], [5.804, 3.42, 10.422], [8.118, 2.885, 9.063], [1.961, 2.126, 3.607], [0.37, 4.85, 2.491], [9.772, 8.104, 10.725], [4.597, 9.504, 8.21], [3.365, 4.41, 1.8], [9.061, 0.343, 7.112], [5.877, 6.996, 6.537], [0.132, 10.186, 4.942], [2.783, 1.104, 8.812], [10.355, 5.789, 8.699], [5.099, 4.054, 7.681], [4.76, 6.678, 3.138], [6.693, 9.529, 5.434], [9.386, 0.392, 10.51], [10.048, 7.908, 3.246], [7.807, 8.901, 8.411], [1.791, 7.039, 4.447]]}}, "run_times": ["r²SCAN response to a field in our DFT code, 4 runs (97 to 99 atoms): 25 to 33 s each on one H100."]}